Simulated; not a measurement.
{"formula": "C12H8MnN4S2", "space_group": "C2/c", "property": "infrared spectrum", "method": {"name": "r²SCAN+rVV10, from the harmonic vibrations at Γ and the Born charges, with those charges from Berry phases, and with the electronic permittivity in HSE06", "program": "dft", "known_error": "In our tests of r²SCAN on 200 measured infrared and Raman lines of 41 crystals, half of the frequencies were within 1.6% and nine in ten within 7%, soft ones worst, but no intensity was compared with a measurement; none of those tests was on a magnet."}, "notes": ["In our tests HSE06's electronic permittivity was 5% below the measured one in MnO, and 7 to 25% below PBEsol+U's in four oxides.", "By symmetry, the optical modes are 40Ag + 41Bg, seen in Raman spectra alone; and 39Au + 39Bu, seen in infrared spectra alone.", "Only a few kinds of bond are examined in naming a mode's motion, so it may also stretch others.", "The lines are at their harmonic, transverse frequencies. Stability away from Γ wasn't calculated. Intensities are areas, averaged over directions and for a mole of the formula as it's written. A relative one has the largest as 100, and is null where symmetry forbids the line. Brackets give the direction of the field that is absorbed. Only the main shares of the kinetic energy are given.", "Harmonic stretches of bonds to H lie several per cent above the real ones.", "The remaining notes are on the crystal's structure and ground state.", "Without a U, the gap in r²SCAN+rVV10 of a compound with moments on an open d shell can be several times too narrow.", "r²SCAN+rVV10 can choose the wrong magnetic order, or give one to a crystal that really has none."], "structure": {"cell": {"a": 7.519, "b": 15.917, "c": 10.505, "beta": 91.04}, "sites": [["Mn", "4e", 0, 0.0904, 0.25], ["C", "8f", 0.0844, 0.2316, 0.889], ["C", "8f", 0.0877, 0.2792, 0.2198], ["C", "8f", 0.1592, 0.1531, 0.8697], ["C", "8f", 0.1749, 0.3527, 0.1849], ["C", "8f", 0.1801, 0.3019, 0.8536], ["C", "8f", 0.2001, 0.0302, 0.551], ["N", "8f", 0.1492, 0.0143, 0.1321], ["N", "8f", 0.1602, 0.2031, 0.1995], ["H", "8f", 0.0454, 0.2384, 0.569], ["H", "8f", 0.0895, 0.0966, 0.8963], ["H", "8f", 0.1155, 0.4138, 0.1993], ["H", "8f", 0.1289, 0.3648, 0.868], ["S", "8f", 0.2345, 0.4072, 0.5607]], "relaxed_in": "r²SCAN+rVV10", "starting_structure": "a measured one from the Crystallography Open Database"}, "values": {"infrared_active_lines": 78, "strongest_line_cm-1": 2105, "its_intensity_km_per_mol": 2067, "total_intensity_km_per_mol": 4702, "highest_polar_longitudinal_frequency_cm-1": 3222, "lines": [{"frequency_cm-1": 41, "symmetry": "Bg", "relative_intensity": null, "raman_active": true, "kinetic_energy": "C 44%, Mn 26%"}, {"frequency_cm-1": 53, "symmetry": "Bu (⊥ b)", "relative_intensity": 0, "raman_active": false, "kinetic_energy": "C 65%, S 16%"}, {"frequency_cm-1": 55, "symmetry": "Bg", "relative_intensity": null, "raman_active": true, "kinetic_energy": "S 49%, C 23%, Mn 18%"}, {"frequency_cm-1": 56, "symmetry": "Ag", "relative_intensity": null, "raman_active": true, "kinetic_energy": "S 79%", "motion": "shifts SCN groups"}, {"frequency_cm-1": 66, "symmetry": "Bg", "relative_intensity": null, "raman_active": true, "kinetic_energy": "C 44%, S 40%"}, {"frequency_cm-1": 67, "symmetry": "Au (∥ b)", "relative_intensity": 0, "raman_active": false, "kinetic_energy": "S 82%"}, {"frequency_cm-1": 68, "symmetry": "Ag", "relative_intensity": null, "raman_active": true, "kinetic_energy": "C 44%, N 19%, Mn 18%"}, {"frequency_cm-1": 68, "symmetry": "Bu (⊥ b)", "relative_intensity": 0, "raman_active": false, "kinetic_energy": "S 69%"}, {"frequency_cm-1": 77, "symmetry": "Bg", "relative_intensity": null, "raman_active": true, "kinetic_energy": "C 51%, Mn 25%"}, {"frequency_cm-1": 83, "symmetry": "Bu (⊥ b)", "relative_intensity": 0, "raman_active": false, "kinetic_energy": "Mn 47%, C 41%"}, {"frequency_cm-1": 96, "symmetry": "Bu (⊥ b)", "relative_intensity": 5, "raman_active": false, "kinetic_energy": "S 40%, C 27%, N 18%"}, {"frequency_cm-1": 99, "symmetry": "Bg", "relative_intensity": null, "raman_active": true, "kinetic_energy": "C 53%, Mn 21%"}, {"frequency_cm-1": 103, "symmetry": "Ag", "relative_intensity": null, "raman_active": true, "kinetic_energy": "C 48%, S 29%"}, {"frequency_cm-1": 104, "symmetry": "Au (∥ b)", "relative_intensity": 0, "raman_active": false, "kinetic_energy": "S 60%, C 24%, N 15%", "motion": "shifts SCN groups"}, {"frequency_cm-1": 105, "symmetry": "Bg", "relative_intensity": null, "raman_active": true, "kinetic_energy": "S 69%, C 19%"}, {"frequency_cm-1": 119, "symmetry": "Ag", "relative_intensity": null, "raman_active": true, "kinetic_energy": "S 64%, C 26%"}, {"frequency_cm-1": 121, "symmetry": "Bu (⊥ b)", "relative_intensity": 0, "raman_active": false, "kinetic_energy": "C 73%, H 16%"}, {"frequency_cm-1": 126, "symmetry": "Au (∥ b)", "relative_intensity": 0, "raman_active": false, "kinetic_energy": "C 82%", "motion": "turns C₁₀H₈N₂ groups"}, {"frequency_cm-1": 138, "symmetry": "Bg", "relative_intensity": null, "raman_active": true, "kinetic_energy": "N 44%, C 37%"}, {"frequency_cm-1": 139, "symmetry": "Bu (⊥ b)", "relative_intensity": 2, "raman_active": false, "kinetic_energy": "N 34%, C 31%, Mn 17%"}, {"frequency_cm-1": 140, "symmetry": "Au (∥ b)", "relative_intensity": 0, "raman_active": false, "kinetic_energy": "C 53%, N 23%, H 15%", "motion": "bends C₁₀H₈N₂ groups"}, {"frequency_cm-1": 146, "symmetry": "Bg", "relative_intensity": null, "raman_active": true, "kinetic_energy": "N 41%, C 32%"}, {"frequency_cm-1": 148, "symmetry": "Ag", "relative_intensity": null, "raman_active": true, "kinetic_energy": "N 55%, C 25%, S 18%"}, {"frequency_cm-1": 155, "symmetry": "Bu (⊥ b)", "relative_intensity": 0, "raman_active": false, "kinetic_energy": "C 48%, N 36%"}, {"frequency_cm-1": 156, "symmetry": "Ag", "relative_intensity": null, "raman_active": true, "kinetic_energy": "C 46%, N 41%"}, {"frequency_cm-1": 157, "symmetry": "Bg", "relative_intensity": null, "raman_active": true, "kinetic_energy": "C 39%, Mn 27%, N 18%"}, {"frequency_cm-1": 160, "symmetry": "Au (∥ b)", "relative_intensity": 0, "raman_active": false, "kinetic_energy": "N 53%, C 24%"}, {"frequency_cm-1": 167, "symmetry": "Bg", "relative_intensity": null, "raman_active": true, "kinetic_energy": "C 64%, N 21%"}, {"frequency_cm-1": 171, "symmetry": "Bu (⊥ b)", "relative_intensity": 2, "raman_active": false, "kinetic_energy": "C 42%, N 42%"}, {"frequency_cm-1": 175, "symmetry": "Au (∥ b)", "relative_intensity": 2, "raman_active": false, "kinetic_energy": "N 62%, C 20%", "motion": "turns SCN groups"}, {"frequency_cm-1": 176, "symmetry": "Au (∥ b)", "relative_intensity": 0, "raman_active": false, "kinetic_energy": "C 42%, S 22%, N 16%"}, {"frequency_cm-1": 177, "symmetry": "Bg", "relative_intensity": null, "raman_active": true, "kinetic_energy": "N 58%, C 33%"}, {"frequency_cm-1": 177, "symmetry": "Ag", "relative_intensity": null, "raman_active": true, "kinetic_energy": "N 41%, Mn 24%, C 22%"}, {"frequency_cm-1": 187, "symmetry": "Bu (⊥ b)", "relative_intensity": 1, "raman_active": false, "kinetic_energy": "N 49%, S 33%", "motion": "turns SCN groups"}, {"frequency_cm-1": 187, "symmetry": "Ag", "relative_intensity": null, "raman_active": true, "kinetic_energy": "C 61%, N 27%", "motion": "turns C₁₀H₈N₂ groups"}, {"frequency_cm-1": 227, "symmetry": "Ag", "relative_intensity": null, "raman_active": true, "kinetic_energy": "C 54%, N 20%", "motion": "bends C₁₀H₈N₂ groups"}, {"frequency_cm-1": 229, "symmetry": "Au (∥ b)", "relative_intensity": 0, "raman_active": false, "kinetic_energy": "C 51%, N 19%, S 17%", "motion": "bends C₁₀H₈N₂ groups"}, {"frequency_cm-1": 247, "symmetry": "Ag", "relative_intensity": null, "raman_active": true, "kinetic_energy": "C 57%, H 16%", "motion": "bends C₁₀H₈N₂ groups"}, {"frequency_cm-1": 255, "symmetry": "Au (∥ b)", "relative_intensity": 0, "raman_active": false, "kinetic_energy": "C 60%, N 23%, H 17%", "motion": "bends C₁₀H₈N₂ groups"}, {"frequency_cm-1": 257, "symmetry": "Au (∥ b)", "relative_intensity": 5, "raman_active": false, "kinetic_energy": "Mn 50%, C 22%"}, {"frequency_cm-1": 262, "symmetry": "Ag", "relative_intensity": null, "raman_active": true, "kinetic_energy": "Mn 37%, C 31%, N 17%"}, {"frequency_cm-1": 269, "symmetry": "Bu (⊥ b)", "relative_intensity": 8, "raman_active": false, "kinetic_energy": "Mn 59%, S 21%"}, {"frequency_cm-1": 271, "symmetry": "Bg", "relative_intensity": null, "raman_active": true, "kinetic_energy": "Mn 59%, S 22%"}, {"frequency_cm-1": 362, "symmetry": "Au (∥ b)", "relative_intensity": 0, "raman_active": false, "kinetic_energy": "C 77%, N 15%", "motion": "bends C₁₀H₈N₂ groups"}, {"frequency_cm-1": 364, "symmetry": "Ag", "relative_intensity": null, "raman_active": true, "kinetic_energy": "C 78%, N 15%", "motion": "bends C₁₀H₈N₂ groups"}, {"frequency_cm-1": 410, "symmetry": "Ag", "relative_intensity": null, "raman_active": true, "kinetic_energy": "C 48%, N 31%, H 22%", "motion": "bends C₁₀H₈N₂ groups"}, {"frequency_cm-1": 411, "symmetry": "Au (∥ b)", "relative_intensity": 0, "raman_active": false, "kinetic_energy": "C 47%, N 31%, H 21%", "motion": "bends C₁₀H₈N₂ groups"}, {"frequency_cm-1": 417, "symmetry": "Bu (⊥ b)", "relative_intensity": 2, "raman_active": false, "kinetic_energy": "C 58%, H 24%, N 17%", "motion": "bends C₁₀H₈N₂ groups"}, {"frequency_cm-1": 421, "symmetry": "Bg", "relative_intensity": null, "raman_active": true, "kinetic_energy": "C 54%, H 23%, N 23%", "motion": "bends C₁₀H₈N₂ groups"}, {"frequency_cm-1": 436, "symmetry": "Bu (⊥ b)", "relative_intensity": 0, "raman_active": false, "kinetic_energy": "C 65%, H 20%, N 16%", "motion": "bends C₁₀H₈N₂ groups"}, {"frequency_cm-1": 442, "symmetry": "Bg", "relative_intensity": null, "raman_active": true, "kinetic_energy": "C 68%, H 20%", "motion": "bends C₁₀H₈N₂ groups"}, {"frequency_cm-1": 467, "symmetry": "Bg", "relative_intensity": null, "raman_active": true, "kinetic_energy": "C 61%, N 26%", "motion": "bends C₁₀H₈N₂ groups"}, {"frequency_cm-1": 467, "symmetry": "Bu (⊥ b)", "relative_intensity": 0, "raman_active": false, "kinetic_energy": "C 60%, N 28%", "motion": "bends C₁₀H₈N₂ groups"}, {"frequency_cm-1": 476, "symmetry": "Au (∥ b)", "relative_intensity": 0, "raman_active": false, "kinetic_energy": "C 74%, N 21%", "motion": "bends SCN groups"}, {"frequency_cm-1": 478, "symmetry": "Bu (⊥ b)", "relative_intensity": 0, "raman_active": false, "kinetic_energy": "C 72%, N 22%", "motion": "bends SCN groups"}, {"frequency_cm-1": 478, "symmetry": "Ag", "relative_intensity": null, "raman_active": true, "kinetic_energy": "C 74%, N 21%", "motion": "bends SCN groups"}, {"frequency_cm-1": 478, "symmetry": "Bg", "relative_intensity": null, "raman_active": true, "kinetic_energy": "C 75%, N 21%", "motion": "bends SCN groups"}, {"frequency_cm-1": 479, "symmetry": "Bu (⊥ b)", "relative_intensity": 0, "raman_active": false, "kinetic_energy": "C 75%, N 21%", "motion": "bends SCN groups"}, {"frequency_cm-1": 482, "symmetry": "Au (∥ b)", "relative_intensity": 0, "raman_active": false, "kinetic_energy": "C 73%, N 22%", "motion": "bends SCN groups"}, {"frequency_cm-1": 487, "symmetry": "Ag", "relative_intensity": null, "raman_active": true, "kinetic_energy": "C 74%, N 21%", "motion": "bends SCN groups"}, {"frequency_cm-1": 489, "symmetry": "Bg", "relative_intensity": null, "raman_active": true, "kinetic_energy": "C 73%, N 21%", "motion": "bends SCN groups"}, {"frequency_cm-1": 562, "symmetry": "Au (∥ b)", "relative_intensity": 0, "raman_active": false, "kinetic_energy": "C 68%, H 30%", "motion": "bends C₁₀H₈N₂ groups"}, {"frequency_cm-1": 568, "symmetry": "Ag", "relative_intensity": null, "raman_active": true, "kinetic_energy": "C 68%, H 30%", "motion": "bends C₁₀H₈N₂ groups"}, {"frequency_cm-1": 637, "symmetry": "Bu (⊥ b)", "relative_intensity": 1, "raman_active": false, "kinetic_energy": "C 69%, N 24%", "motion": "bends C₁₀H₈N₂ groups"}, {"frequency_cm-1": 638, "symmetry": "Bg", "relative_intensity": null, "raman_active": true, "kinetic_energy": "C 69%, N 24%", "motion": "bends C₁₀H₈N₂ groups"}, {"frequency_cm-1": 660, "symmetry": "Bu (⊥ b)", "relative_intensity": 1, "raman_active": false, "kinetic_energy": "C 89%", "motion": "bends C₁₀H₈N₂ groups"}, {"frequency_cm-1": 660, "symmetry": "Au (∥ b)", "relative_intensity": 0, "raman_active": false, "kinetic_energy": "C 70%, N 23%", "motion": "bends C₁₀H₈N₂ groups"}, {"frequency_cm-1": 660, "symmetry": "Ag", "relative_intensity": null, "raman_active": true, "kinetic_energy": "C 69%, N 23%", "motion": "bends C₁₀H₈N₂ groups"}, {"frequency_cm-1": 662, "symmetry": "Bg", "relative_intensity": null, "raman_active": true, "kinetic_energy": "C 88%", "motion": "bends C₁₀H₈N₂ groups"}, {"frequency_cm-1": 751, "symmetry": "Ag", "relative_intensity": null, "raman_active": true, "kinetic_energy": "H 52%, C 34%", "motion": "bends C₁₀H₈N₂ groups"}, {"frequency_cm-1": 753, "symmetry": "Au (∥ b)", "relative_intensity": 0, "raman_active": false, "kinetic_energy": "H 52%, C 33%", "motion": "bends C₁₀H₈N₂ groups"}, {"frequency_cm-1": 754, "symmetry": "Bu (⊥ b)", "relative_intensity": 3, "raman_active": false, "kinetic_energy": "C 64%, N 19%, H 17%", "motion": "bends C₁₀H₈N₂ groups"}, {"frequency_cm-1": 756, "symmetry": "Bg", "relative_intensity": null, "raman_active": true, "kinetic_energy": "C 65%, N 22%", "motion": "bends C₁₀H₈N₂ groups"}, {"frequency_cm-1": 780, "symmetry": "Bu (⊥ b)", "relative_intensity": 7, "raman_active": false, "kinetic_energy": "H 79%, C 17%", "motion": "bends C₁₀H₈N₂ groups"}, {"frequency_cm-1": 781, "symmetry": "Bg", "relative_intensity": null, "raman_active": true, "kinetic_energy": "H 83%, C 15%", "motion": "bends C₁₀H₈N₂ groups"}, {"frequency_cm-1": 782, "symmetry": "Au (∥ b)", "relative_intensity": 0, "raman_active": false, "kinetic_energy": "C 78%", "motion": "bends C₁₀H₈N₂ groups"}, {"frequency_cm-1": 785, "symmetry": "Ag", "relative_intensity": null, "raman_active": true, "kinetic_energy": "C 78%", "motion": "bends C₁₀H₈N₂ groups"}, {"frequency_cm-1": 830, "symmetry": "Au (∥ b)", "relative_intensity": 0, "raman_active": false, "kinetic_energy": "C 52%, H 26%", "motion": "bends C₁₀H₈N₂ groups"}, {"frequency_cm-1": 833, "symmetry": "Ag", "relative_intensity": null, "raman_active": true, "kinetic_energy": "C 59%, H 32%", "motion": "bends C₁₀H₈N₂ groups"}, {"frequency_cm-1": 836, "symmetry": "Bu (⊥ b)", "relative_intensity": 0, "raman_active": false, "kinetic_energy": "N 40%, S 38%, C 22%", "motion": "stretches C–S"}, {"frequency_cm-1": 837, "symmetry": "Au (∥ b)", "relative_intensity": 0, "raman_active": false, "kinetic_energy": "N 32%, C 30%, S 29%", "motion": "stretches C–S"}, {"frequency_cm-1": 838, "symmetry": "Bg", "relative_intensity": null, "raman_active": true, "kinetic_energy": "N 40%, S 38%, C 21%", "motion": "stretches C–S"}, {"frequency_cm-1": 839, "symmetry": "Ag", "relative_intensity": null, "raman_active": true, "kinetic_energy": "N 38%, S 35%, C 24%", "motion": "stretches C–S"}, {"frequency_cm-1": 912, "symmetry": "Ag", "relative_intensity": null, "raman_active": true, "kinetic_energy": "H 72%, C 28%", "motion": "bends C₁₀H₈N₂ groups"}, {"frequency_cm-1": 915, "symmetry": "Au (∥ b)", "relative_intensity": 0, "raman_active": false, "kinetic_energy": "H 72%, C 28%", "motion": "bends C₁₀H₈N₂ groups"}, {"frequency_cm-1": 922, "symmetry": "Bg", "relative_intensity": null, "raman_active": true, "kinetic_energy": "H 77%, C 23%", "motion": "bends C₁₀H₈N₂ groups"}, {"frequency_cm-1": 923, "symmetry": "Bu (⊥ b)", "relative_intensity": 0, "raman_active": false, "kinetic_energy": "H 77%, C 23%", "motion": "bends C₁₀H₈N₂ groups"}, {"frequency_cm-1": 998, "symmetry": "Bg", "relative_intensity": null, "raman_active": true, "kinetic_energy": "H 71%, C 29%", "motion": "bends C₁₀H₈N₂ groups"}, {"frequency_cm-1": 999, "symmetry": "Bu (⊥ b)", "relative_intensity": 0, "raman_active": false, "kinetic_energy": "H 71%, C 29%", "motion": "bends C₁₀H₈N₂ groups"}, {"frequency_cm-1": 1000, "symmetry": "Ag", "relative_intensity": null, "raman_active": true, "kinetic_energy": "H 70%, C 29%", "motion": "bends C₁₀H₈N₂ groups"}, {"frequency_cm-1": 1002, "symmetry": "Au (∥ b)", "relative_intensity": 0, "raman_active": false, "kinetic_energy": "H 71%, C 29%", "motion": "bends C₁₀H₈N₂ groups"}, {"frequency_cm-1": 1022, "symmetry": "Bu (⊥ b)", "relative_intensity": 0, "raman_active": false, "kinetic_energy": "C 55%, N 38%"}, {"frequency_cm-1": 1022, "symmetry": "Bg", "relative_intensity": null, "raman_active": true, "kinetic_energy": "C 55%, N 39%"}, {"frequency_cm-1": 1025, "symmetry": "Ag", "relative_intensity": null, "raman_active": true, "kinetic_energy": "H 73%, C 26%", "motion": "bends C₁₀H₈N₂ groups"}, {"frequency_cm-1": 1027, "symmetry": "Au (∥ b)", "relative_intensity": 0, "raman_active": false, "kinetic_energy": "H 72%, C 27%", "motion": "bends C₁₀H₈N₂ groups"}, {"frequency_cm-1": 1028, "symmetry": "Bg", "relative_intensity": null, "raman_active": true, "kinetic_energy": "H 74%, C 26%", "motion": "bends C₁₀H₈N₂ groups"}, {"frequency_cm-1": 1030, "symmetry": "Bu (⊥ b)", "relative_intensity": 0, "raman_active": false, "kinetic_energy": "H 74%, C 25%", "motion": "bends C₁₀H₈N₂ groups"}, {"frequency_cm-1": 1030, "symmetry": "Au (∥ b)", "relative_intensity": 2, "raman_active": false, "kinetic_energy": "C 50%, N 42%"}, {"frequency_cm-1": 1030, "symmetry": "Ag", "relative_intensity": null, "raman_active": true, "kinetic_energy": "C 50%, N 43%"}, {"frequency_cm-1": 1057, "symmetry": "Bu (⊥ b)", "relative_intensity": 0, "raman_active": false, "kinetic_energy": "C 80%, H 15%", "motion": "bends C₁₀H₈N₂ groups"}, {"frequency_cm-1": 1059, "symmetry": "Bg", "relative_intensity": null, "raman_active": true, "kinetic_energy": "C 80%, H 16%", "motion": "bends C₁₀H₈N₂ groups"}, {"frequency_cm-1": 1082, "symmetry": "Au (∥ b)", "relative_intensity": 0, "raman_active": false, "kinetic_energy": "C 57%, H 39%", "motion": "stretches C–C symmetrically"}, {"frequency_cm-1": 1083, "symmetry": "Ag", "relative_intensity": null, "raman_active": true, "kinetic_energy": "C 57%, H 39%", "motion": "stretches C–C symmetrically"}, {"frequency_cm-1": 1089, "symmetry": "Bg", "relative_intensity": null, "raman_active": true, "kinetic_energy": "H 51%, C 47%", "motion": "bends C₁₀H₈N₂ groups"}, {"frequency_cm-1": 1089, "symmetry": "Bu (⊥ b)", "relative_intensity": 0, "raman_active": false, "kinetic_energy": "H 52%, C 46%", "motion": "bends C₁₀H₈N₂ groups"}, {"frequency_cm-1": 1121, "symmetry": "Ag", "relative_intensity": null, "raman_active": true, "kinetic_energy": "H 61%, C 33%", "motion": "bends C₁₀H₈N₂ groups"}, {"frequency_cm-1": 1122, "symmetry": "Au (∥ b)", "relative_intensity": 1, "raman_active": false, "kinetic_energy": "H 61%, C 33%", "motion": "bends C₁₀H₈N₂ groups"}, {"frequency_cm-1": 1136, "symmetry": "Bg", "relative_intensity": null, "raman_active": true, "kinetic_energy": "H 58%, C 33%", "motion": "bends C₁₀H₈N₂ groups"}, {"frequency_cm-1": 1137, "symmetry": "Bu (⊥ b)", "relative_intensity": 0, "raman_active": false, "kinetic_energy": "H 58%, C 34%", "motion": "bends C₁₀H₈N₂ groups"}, {"frequency_cm-1": 1171, "symmetry": "Bg", "relative_intensity": null, "raman_active": true, "kinetic_energy": "H 91%", "motion": "bends C₁₀H₈N₂ groups"}, {"frequency_cm-1": 1176, "symmetry": "Bu (⊥ b)", "relative_intensity": 0, "raman_active": false, "kinetic_energy": "H 91%", "motion": "bends C₁₀H₈N₂ groups"}, {"frequency_cm-1": 1190, "symmetry": "Ag", "relative_intensity": null, "raman_active": true, "kinetic_energy": "H 87%", "motion": "bends C₁₀H₈N₂ groups"}, {"frequency_cm-1": 1192, "symmetry": "Au (∥ b)", "relative_intensity": 0, "raman_active": false, "kinetic_energy": "H 88%", "motion": "bends C₁₀H₈N₂ groups"}, {"frequency_cm-1": 1294, "symmetry": "Au (∥ b)", "relative_intensity": 0, "raman_active": false, "kinetic_energy": "H 62%, C 34%", "motion": "bends C₁₀H₈N₂ groups"}, {"frequency_cm-1": 1295, "symmetry": "Ag", "relative_intensity": null, "raman_active": true, "kinetic_energy": "H 64%, C 32%", "motion": "bends C₁₀H₈N₂ groups"}, {"frequency_cm-1": 1308, "symmetry": "Bu (⊥ b)", "relative_intensity": 0, "raman_active": false, "kinetic_energy": "C 37%, N 32%, H 31%"}, {"frequency_cm-1": 1308, "symmetry": "Bg", "relative_intensity": null, "raman_active": true, "kinetic_energy": "C 35%, H 34%, N 31%"}, {"frequency_cm-1": 1323, "symmetry": "Au (∥ b)", "relative_intensity": 0, "raman_active": false, "kinetic_energy": "C 79%, H 16%", "motion": "stretches C–C"}, {"frequency_cm-1": 1323, "symmetry": "Ag", "relative_intensity": null, "raman_active": true, "kinetic_energy": "C 80%, H 16%", "motion": "stretches C–C"}, {"frequency_cm-1": 1339, "symmetry": "Bu (⊥ b)", "relative_intensity": 4, "raman_active": false, "kinetic_energy": "C 56%, H 42%"}, {"frequency_cm-1": 1341, "symmetry": "Bg", "relative_intensity": null, "raman_active": true, "kinetic_energy": "C 58%, H 39%"}, {"frequency_cm-1": 1351, "symmetry": "Au (∥ b)", "relative_intensity": 0, "raman_active": false, "kinetic_energy": "C 50%, N 34%, H 16%"}, {"frequency_cm-1": 1352, "symmetry": "Ag", "relative_intensity": null, "raman_active": true, "kinetic_energy": "C 51%, N 35%", "motion": "stretches C–N antisymmetrically"}, {"frequency_cm-1": 1449, "symmetry": "Ag", "relative_intensity": null, "raman_active": true, "kinetic_energy": "H 49%, C 47%"}, {"frequency_cm-1": 1449, "symmetry": "Au (∥ b)", "relative_intensity": 2, "raman_active": false, "kinetic_energy": "H 49%, C 47%"}, {"frequency_cm-1": 1464, "symmetry": "Bu (⊥ b)", "relative_intensity": 11, "raman_active": false, "kinetic_energy": "C 54%, H 37%"}, {"frequency_cm-1": 1466, "symmetry": "Bg", "relative_intensity": null, "raman_active": true, "kinetic_energy": "C 55%, H 36%"}, {"frequency_cm-1": 1494, "symmetry": "Bg", "relative_intensity": null, "raman_active": true, "kinetic_energy": "C 52%, H 42%"}, {"frequency_cm-1": 1494, "symmetry": "Bu (⊥ b)", "relative_intensity": 7, "raman_active": false, "kinetic_energy": "C 52%, H 42%"}, {"frequency_cm-1": 1510, "symmetry": "Ag", "relative_intensity": null, "raman_active": true, "kinetic_energy": "C 66%, H 28%"}, {"frequency_cm-1": 1512, "symmetry": "Au (∥ b)", "relative_intensity": 1, "raman_active": false, "kinetic_energy": "C 66%, H 28%"}, {"frequency_cm-1": 1594, "symmetry": "Au (∥ b)", "relative_intensity": 2, "raman_active": false, "kinetic_energy": "C 78%", "motion": "stretches C–C"}, {"frequency_cm-1": 1595, "symmetry": "Ag", "relative_intensity": null, "raman_active": true, "kinetic_energy": "C 78%", "motion": "stretches C–C"}, {"frequency_cm-1": 1605, "symmetry": "Bu (⊥ b)", "relative_intensity": 2, "raman_active": false, "kinetic_energy": "C 81%", "motion": "stretches C–C"}, {"frequency_cm-1": 1606, "symmetry": "Bg", "relative_intensity": null, "raman_active": true, "kinetic_energy": "C 80%", "motion": "stretches C–C"}, {"frequency_cm-1": 1620, "symmetry": "Au (∥ b)", "relative_intensity": 5, "raman_active": false, "kinetic_energy": "C 84%", "motion": "stretches C–C antisymmetrically"}, {"frequency_cm-1": 1620, "symmetry": "Ag", "relative_intensity": null, "raman_active": true, "kinetic_energy": "C 84%", "motion": "stretches C–C antisymmetrically"}, {"frequency_cm-1": 1630, "symmetry": "Bu (⊥ b)", "relative_intensity": 2, "raman_active": false, "kinetic_energy": "C 86%", "motion": "stretches C–C"}, {"frequency_cm-1": 1631, "symmetry": "Bg", "relative_intensity": null, "raman_active": true, "kinetic_energy": "C 86%", "motion": "stretches C–C"}, {"frequency_cm-1": 2103, "symmetry": "Ag", "relative_intensity": null, "raman_active": true, "kinetic_energy": "C 60%, N 39%", "motion": "stretches C–N"}, {"frequency_cm-1": 2105, "symmetry": "Bu (⊥ b)", "relative_intensity": 100, "raman_active": false, "kinetic_energy": "C 60%, N 39%", "motion": "stretches C–N"}, {"frequency_cm-1": 2107, "symmetry": "Bg", "relative_intensity": null, "raman_active": true, "kinetic_energy": "C 60%, N 39%", "motion": "stretches C–N"}, {"frequency_cm-1": 2135, "symmetry": "Au (∥ b)", "relative_intensity": 36, "raman_active": false, "kinetic_energy": "C 60%, N 39%", "motion": "stretches C–N"}, {"frequency_cm-1": 3162, "symmetry": "Bu (⊥ b)", "relative_intensity": 0, "raman_active": false, "kinetic_energy": "H 92%", "motion": "stretches C–H"}, {"frequency_cm-1": 3163, "symmetry": "Bg", "relative_intensity": null, "raman_active": true, "kinetic_energy": "H 92%", "motion": "stretches C–H"}, {"frequency_cm-1": 3164, "symmetry": "Au (∥ b)", "relative_intensity": 0, "raman_active": false, "kinetic_energy": "H 92%", "motion": "stretches C–H"}, {"frequency_cm-1": 3164, "symmetry": "Ag", "relative_intensity": null, "raman_active": true, "kinetic_energy": "H 92%", "motion": "stretches C–H"}, {"frequency_cm-1": 3179, "symmetry": "Bg", "relative_intensity": null, "raman_active": true, "kinetic_energy": "H 91%", "motion": "stretches C–H"}, {"frequency_cm-1": 3179, "symmetry": "Ag", "relative_intensity": null, "raman_active": true, "kinetic_energy": "H 91%", "motion": "stretches C–H"}, {"frequency_cm-1": 3180, "symmetry": "Bu (⊥ b)", "relative_intensity": 0, "raman_active": false, "kinetic_energy": "H 91%", "motion": "stretches C–H"}, {"frequency_cm-1": 3180, "symmetry": "Au (∥ b)", "relative_intensity": 0, "raman_active": false, "kinetic_energy": "H 91%", "motion": "stretches C–H"}, {"frequency_cm-1": 3191, "symmetry": "Bu (⊥ b)", "relative_intensity": 0, "raman_active": false, "kinetic_energy": "H 92%", "motion": "stretches C–H"}, {"frequency_cm-1": 3191, "symmetry": "Bg", "relative_intensity": null, "raman_active": true, "kinetic_energy": "H 92%", "motion": "stretches C–H"}, {"frequency_cm-1": 3205, "symmetry": "Ag", "relative_intensity": null, "raman_active": true, "kinetic_energy": "H 92%", "motion": "stretches C–H"}, {"frequency_cm-1": 3205, "symmetry": "Au (∥ b)", "relative_intensity": 0, "raman_active": false, "kinetic_energy": "H 92%", "motion": "stretches C–H"}, {"frequency_cm-1": 3221, "symmetry": "Bu (⊥ b)", "relative_intensity": 0, "raman_active": false, "kinetic_energy": "H 92%", "motion": "stretches C–H"}, {"frequency_cm-1": 3222, "symmetry": "Bg", "relative_intensity": null, "raman_active": true, "kinetic_energy": "H 92%", "motion": "stretches C–H"}, {"frequency_cm-1": 3222, "symmetry": "Au (∥ b)", "relative_intensity": 0, "raman_active": false, "kinetic_energy": "H 91%", "motion": "stretches C–H"}, {"frequency_cm-1": 3222, "symmetry": "Ag", "relative_intensity": null, "raman_active": true, "kinetic_energy": "H 91%", "motion": "stretches C–H"}]}, "ground_state": {"method": "r²SCAN+rVV10", "program": "dft", "energy_above_hull_meV_per_atom": 216, "magnetic_order": "antiferromagnetic"}, "notes_on_the_results": {"notes": ["The Born charges, as means over directions and each element's atoms, are 2.52 for Mn, 0.19 for C, −1.01 for N, 0.13 for H and −0.89 for S. A line's dipole needn't follow from the mean Born charges, since their principal values run from 2.01 to 3.06 for Mn, from −0.86 to 3.05 for C, from −2.94 to −0.42 for N and from −1.81 to −0.35 for S."]}, "run_times": {"this_property": ["r²SCAN+rVV10 finite-difference Γ-point phonons with their ground state (54 atoms, 24 k-points, spin-polarised): 30 min on 16 vCPUs (AMD EPYC).", "r²SCAN+rVV10 single point with Berry-phase polarisation, 82 runs (54 atoms, 48 k-points, spin-polarised): 18 s to 2.8 min each on 16 vCPUs, summing to 72 min.", "HSE06 single point (54 atoms, 12 k-points, spin-polarised): 62 s on 16 vCPUs (AMD EPYC).", "HSE06 DFPT permittivity and Born charges with their ground state (54 atoms, 12 k-points, further k-points of its own for the field's response, spin-polarised): 9.0 min on 32 vCPUs (AMD EPYC).", "Together these used 32 vCPU-hours."]}}